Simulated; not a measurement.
{"material": "amorphous Dy₂Hf₂O₇ on GaN", "family": "amorphous insulators on GaN and silicon carbide", "design": {"channel": "GaN", "host": "Hf", "guest": "Dy", "share": 0.5, "nitrogen": 0}, "what": "one cell of amorphous Dy₂Hf₂O₇", "formula": "Dy18Hf18O63", "method": "Quenched from the melt with the learned potential PET-MAD, which also gave the vibrations, and relaxed with its cell in r²SCAN (our DFT code). The gap with vibrations is from one snapshot, so its difference from the gap at rest is noisy. A gap is at Γ. It passes over one filled level for every 20 anions, and up to as many empty ones that are spread over fewer than ten atoms. The optical permittivity is from r²SCAN in VASP.", "check_against_measurements": {"summary": "Barriers for holes were compared with 18 photoemission values from three groups, mostly of simple oxides on GaN. A change of insulator within one group's values was 0.63 eV off, against 1.03 eV for predicting no change, but among the metal oxides alone it was hardly better than predicting no change. Barriers for electrons failed the same check (1.6 eV off, no better than no change), and oxynitrides, the interface's own dipole and the other properties are unchecked.", "properties": {"barrier for holes": {"bar": "missed, with an error in a change of 0.63 eV, where 0.5 was allowed and predicting no change gives 1.03", "least_change_taken_as_resolved": "0.65 eV"}}, "failed": {"barrier for electrons": "an error in a change of 1.63 eV, against a bar of 0.50 and 1.60 for predicting no change"}}, "known_limit": "Against 12 measured cases on GaN and SiC, ten of this method's conduction edges were within about 0.8 eV, as often high as low. MgO's was about 3 eV too low, and that of an oxide of Al and Ti 1.5 eV too high. So a change in the barrier for electrons between insulators was no better than predicting none. Where our DFT code holds a lanthanide's 4f shell in the core, it uses pslibrary's PAW files with an added f projector. That projector was set by agreement with VASP, so a repeat in VASP isn't wholly independent.", "caveats": ["The learned potential treated Dy as Y. DFT has Dy with its 4f shell in the core, so the edges leave out any 4f levels.", "By our own rule, a cell is partly crystallised if its cations' strongest Bragg peak is over half a perfect crystal's. Glassy ones have 0.15 to 0.4 of it, and some lie between.", "The hybrid's gaps of these glasses can miss those of real films by about 2 eV either way. Silica's is 9.9 eV against a measured 8.9 (Afanas'ev and Stesmans, 2000), and MgO's barriers on GaN are 2.3 eV for holes and 0.1 for electrons, against a measured 1.2 and 2.8 (Supardan and colleagues, 2019)."], "quench_ps": 14.1, "partly_crystallised": false, "density_g_cm3": 8.913, "optical_permittivity_zz": 4.008, "gap_ev": {"r2scan": 4.666, "hse06": 5.696, "dielectric_dependent_pbe0": 6.436, "dielectric_dependent_pbe0_with_vibrations": 6.099}, "cations": {"Dy": {"anions_around": 6.889, "median_bond_angstrom": 2.31}, "Hf": {"anions_around": 6.167, "median_bond_angstrom": 2.096}}, "largest_force_left_ev_angstrom": 0.016, "structure_from_learned_potential": {"lattice_angstrom": [[11.018, 0.0, 0.0], [0.0, 11.018, 0.0], [0.0, 0.0, 11.018]], "sites_fractional": [["Hf", 0.2718, 0.6075, 0.8759], ["Hf", 0.79, 0.669, 0.0779], ["O", 0.0973, 0.0822, 0.0812], ["Dy", 0.9879, 0.9862, 0.442], ["Dy", 0.4973, 0.0882, 0.1316], ["O", 0.1864, 0.6084, 0.2922], ["Hf", 0.7233, 0.2122, 0.8689], ["Dy", 0.3631, 0.5306, 0.1449], ["O", 0.8376, 0.2501, 0.016], ["O", 0.2977, 0.4208, 0.8913], ["Hf", 0.0294, 0.5255, 0.6373], ["O", 0.0672, 0.3326, 0.0314], ["O", 0.6496, 0.0354, 0.4511], ["Dy", 0.6733, 0.3568, 0.1375], ["O", 0.8586, 0.0623, 0.2982], ["O", 0.5083, 0.4482, 0.0464], ["O", 0.8417, 0.871, 0.4929], ["Hf", 0.0788, 0.6768, 0.1505], ["O", 0.3926, 0.5652, 0.7414], ["O", 0.6481, 0.3007, 0.4994], ["Dy", 0.1859, 0.7459, 0.4528], ["Hf", 0.7805, 0.7102, 0.5715], ["O", 0.2403, 0.2997, 0.4975], ["O", 0.0561, 0.3857, 0.3039], ["O", 0.6372, 0.7828, 0.4667], ["O", 0.5262, 0.9082, 0.6616], ["O", 0.6327, 0.7313, 0.9838], ["O", 0.3892, 0.7372, 0.5137], ["Dy", 0.1954, 0.232, 0.9231], ["O", 0.4491, 0.4508, 0.5095], ["Hf", 0.1509, 0.9919, 0.7053], ["O", 0.1109, 0.6126, 0.7847], ["Dy", 0.7256, 0.9918, 0.6317], ["O", 0.8244, 0.3207, 0.2834], ["Dy", 0.5483, 0.6113, 0.4092], ["Hf", 0.4939, 0.3219, 0.3869], ["Hf", 0.7461, 0.1858, 0.3933], ["Hf", 0.6755, 0.8969, 0.9202], ["O", 0.8509, 0.8342, 0.9867], ["Dy", 0.699, 0.4377, 0.6498], ["O", 0.364, 0.2108, 0.0241], ["O", 0.3834, 0.7078, 0.01], ["Hf", 0.4597, 0.7263, 0.6774], ["Hf", 0.2033, 0.4388, 0.3801], ["Dy", 0.3155, 0.4006, 0.6599], ["Hf", 0.5154, 0.7873, 0.1338], ["O", 0.0994, 0.8705, 0.5801], ["O", 0.5962, 0.2147, 0.0018], ["O", 0.1201, 0.1106, 0.3191], ["O", 0.1886, 0.5411, 0.5379], ["O", 0.0946, 0.1126, 0.5715], ["O", 0.8469, 0.3093, 0.767], ["O", 0.4166, 0.1471, 0.3952], ["O", 0.773, 0.4967, 0.0378], ["O", 0.6158, 0.3615, 0.8137], ["O", 0.3141, 0.7783, 0.784], ["Hf", 0.4433, 0.0586, 0.7531], ["Dy", 0.9654, 0.0055, 0.9555], ["O", 0.9627, 0.6434, 0.5104], ["O", 0.2716, 0.0447, 0.8386], ["Hf", 0.2501, 0.1226, 0.4547], ["O", 0.2729, 0.9395, 0.3795], ["O", 0.3202, 0.0306, 0.6065], ["O", 0.9628, 0.6281, 0.9961], ["O", 0.7375, 0.553, 0.4759], ["O", 0.1301, 0.8356, 0.0774], ["O", 0.6771, 0.7237, 0.2148], ["O", 0.0705, 0.841, 0.3039], ["O", 0.5283, 0.9162, 0.2699], ["O", 0.345, 0.9492, 0.1291], ["O", 0.4935, 0.9575, 0.9046], ["O", 0.8565, 0.1343, 0.5508], ["O", 0.9109, 0.6391, 0.2238], ["O", 0.1029, 0.3639, 0.7245], ["O", 0.3884, 0.2409, 0.7601], ["O", 0.6168, 0.6325, 0.6558], ["O", 0.8665, 0.5724, 0.7238], ["Dy", 0.7245, 0.8962, 0.3147], ["Dy", 0.991, 0.2323, 0.1885], ["O", 0.578, 0.451, 0.2894], ["O", 0.6057, 0.2061, 0.2641], ["O", 0.65, 0.9541, 0.0867], ["O", 0.9404, 0.3881, 0.5457], ["Dy", 0.9308, 0.4261, 0.935], ["O", 0.3396, 0.3821, 0.2798], ["Dy", 0.8914, 0.4956, 0.3667], ["Dy", 0.9487, 0.7357, 0.8286], ["Hf", 0.4638, 0.3311, 0.9203], ["Dy", 0.4667, 0.9336, 0.4551], ["O", 0.44, 0.6753, 0.2511], ["O", 0.7902, 0.0373, 0.8584], ["O", 0.1916, 0.5792, 0.0467], ["O", 0.7807, 0.8191, 0.7321], ["Dy", 0.2878, 0.883, 0.9508], ["O", 0.6133, 0.1242, 0.7381], ["O", 0.0408, 0.1251, 0.7996], ["Hf", 0.1793, 0.9624, 0.2119], ["Hf", 0.9795, 0.2404, 0.6545], ["O", 0.0751, 0.8886, 0.8399]]}, "structure_after_r2scan": {"lattice_angstrom": [[11.287, 0.363, -0.183], [0.363, 10.913, 0.303], [-0.183, 0.303, 10.832]], "sites_fractional": [["Hf", 0.2735, 0.6042, 0.8627], ["Hf", 0.7951, 0.6735, 0.0722], ["O", 0.0914, 0.093, 0.0825], ["Dy", 0.9859, 0.9817, 0.4498], ["Dy", 0.4954, 0.0869, 0.1229], ["O", 0.1925, 0.614, 0.2897], ["Hf", 0.7214, 0.2099, 0.8741], ["Dy", 0.3738, 0.5471, 0.1593], ["O", 0.8317, 0.258, 0.0116], ["O", 0.2834, 0.4135, 0.8603], ["Hf", 0.0319, 0.5189, 0.6372], ["O", 0.0571, 0.3408, 0.0266], ["O", 0.653, 0.0307, 0.442], ["Dy", 0.6602, 0.3687, 0.1299], ["O", 0.8575, 0.0606, 0.2956], ["O", 0.4876, 0.4525, 0.0324], ["O", 0.8423, 0.8672, 0.4974], ["Hf", 0.0775, 0.6724, 0.1436], ["O", 0.4063, 0.563, 0.7449], ["O", 0.6429, 0.2808, 0.4983], ["Dy", 0.2049, 0.7505, 0.4593], ["Hf", 0.7806, 0.702, 0.5743], ["O", 0.2444, 0.3005, 0.5045], ["O", 0.0476, 0.4031, 0.2818], ["O", 0.6416, 0.7828, 0.4588], ["O", 0.5274, 0.9075, 0.6664], ["O", 0.643, 0.7494, 0.9745], ["O", 0.4044, 0.7374, 0.5186], ["Dy", 0.1793, 0.2362, 0.9203], ["O", 0.4737, 0.4452, 0.5202], ["Hf", 0.1588, 0.9816, 0.7113], ["O", 0.1203, 0.6184, 0.7674], ["Dy", 0.7271, 0.9915, 0.6316], ["O", 0.8142, 0.3259, 0.2821], ["Dy", 0.5506, 0.6164, 0.4103], ["Hf", 0.4901, 0.3156, 0.3828], ["Hf", 0.7451, 0.1811, 0.3835], ["Hf", 0.6861, 0.9214, 0.9214], ["O", 0.8583, 0.8328, 0.9803], ["Dy", 0.6648, 0.4235, 0.6347], ["O", 0.3581, 0.2123, 0.0182], ["O", 0.4016, 0.7065, 0.0123], ["Hf", 0.4703, 0.7274, 0.6889], ["Hf", 0.1878, 0.4388, 0.3757], ["Dy", 0.3341, 0.4042, 0.6497], ["Hf", 0.523, 0.792, 0.1201], ["O", 0.1066, 0.8609, 0.589], ["O", 0.5942, 0.221, 0.0076], ["O", 0.1175, 0.1212, 0.3229], ["O", 0.19, 0.538, 0.5375], ["O", 0.0923, 0.11, 0.5723], ["O", 0.8214, 0.3046, 0.7462], ["O", 0.4135, 0.1448, 0.4034], ["O", 0.7702, 0.5035, 0.0374], ["O", 0.5972, 0.3473, 0.804], ["O", 0.3163, 0.7848, 0.7827], ["Hf", 0.4341, 0.0439, 0.7716], ["Dy", 0.9767, 0.9965, 0.9619], ["O", 0.9454, 0.6322, 0.5053], ["O", 0.2708, 0.0375, 0.8523], ["Hf", 0.2478, 0.1224, 0.4617], ["O", 0.2804, 0.9429, 0.3882], ["O", 0.3157, 0.0241, 0.6188], ["O", 0.9665, 0.6173, 0.9926], ["O", 0.7342, 0.5419, 0.477], ["O", 0.1159, 0.8431, 0.0921], ["O", 0.6799, 0.7162, 0.2108], ["O", 0.0787, 0.8542, 0.3243], ["O", 0.5374, 0.9228, 0.254], ["O", 0.3304, 0.9546, 0.1353], ["O", 0.4892, 0.9486, 0.9482], ["O", 0.8541, 0.1297, 0.5498], ["O", 0.9165, 0.6549, 0.223], ["O", 0.0596, 0.3604, 0.7575], ["O", 0.3982, 0.2273, 0.7517], ["O", 0.6227, 0.6295, 0.6584], ["O", 0.8829, 0.573, 0.7316], ["Dy", 0.7316, 0.8946, 0.3068], ["Dy", 0.9829, 0.2418, 0.1824], ["O", 0.5527, 0.4587, 0.2787], ["O", 0.5963, 0.2144, 0.2608], ["O", 0.6843, 0.977, 0.0871], ["O", 0.9735, 0.3796, 0.5295], ["Dy", 0.916, 0.4292, 0.9152], ["O", 0.33, 0.3872, 0.288], ["Dy", 0.8847, 0.4975, 0.363], ["Dy", 0.9566, 0.7377, 0.8226], ["Hf", 0.4524, 0.3277, 0.9161], ["Dy", 0.477, 0.9339, 0.4456], ["O", 0.4422, 0.6966, 0.2538], ["O", 0.8161, 0.0447, 0.8472], ["O", 0.2057, 0.5999, 0.0359], ["O", 0.7836, 0.8156, 0.7288], ["Dy", 0.2762, 0.8676, 0.9693], ["O", 0.6124, 0.0776, 0.7921], ["O", 0.0465, 0.1174, 0.8018], ["Hf", 0.1763, 0.9714, 0.2212], ["Hf", 0.9687, 0.2338, 0.6562], ["O", 0.0871, 0.877, 0.8503]]}, "run_times": ["r²SCAN and HSE06 on the channel's crystal in our DFT code (4 atoms): 11 s on 16 vCPUs (Intel Xeon).", "melt, quench and vibrations of the glass with PET-MAD, 6 runs (99 atoms): 1,688 to 2,262 s each on 4 vCPUs (AMD EPYC).", "r²SCAN relaxation of the glass in our DFT code, 6 runs (99 atoms): 169 to 679 s each on 16 vCPUs (Intel Xeon).", "levels of the glass in our DFT code, once with HSE06 and twice with dielectric-dependent PBE0, 6 runs (99 atoms): 521 to 1,152 s each on 16 vCPUs (Intel Xeon).", "melt and quench of the insulator on the channel with PET-MAD, 10 runs (276 atoms): 483 to 1,301 s each on 16 vCPUs (AMD EPYC, Intel Xeon).", "r²SCAN relaxation of the stack in our DFT code, 10 runs (366 atoms): 375 to 997 s each on 16 vCPUs (Intel Xeon)."]}